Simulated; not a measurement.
{"formula": "AsOF", "space_group": "Cc", "property": "band gap under pressure", "method": {"name": "r²SCAN+rVV10, from cells of slightly less and more volume with the shape and atoms relaxed, at 0 K", "program": "dft", "known_error": "In our tests of r²SCAN on nine mostly stiff crystals without moments, the gap's dE/d ln V was on average 1.0 eV from the measured one and its dE/dP 7 meV per GPa, though a soft crystal's error per GPa can be many times that."}, "notes": ["Its molecules, chains or layers are only weakly bound to one another, so the modulus, and any slope per GPa, is rough.", "The remaining notes are on the crystal's structure and ground state.", "The gap in r²SCAN+rVV10 is typically 20 to 30% too narrow, by our tests."], "caution": "Some of these results are doubtful; see the notes after them.", "values": {"gap_slope_with_pressure_meV_per_GPa": -39.4, "gap_slope_with_log_volume_eV": 0.61, "least_direct_gap_slope_with_log_volume_eV": 0.76, "hydrostatic_bulk_modulus_GPa": 15.5}, "structure": {"cell": {"a": 4.548, "b": 9.196, "c": 4.556, "beta": 94}, "sites": [["As", "4a", 0, 0.1186, 0], ["O", "4a", 0.0351, 0.0651, 0.374], ["F", "4a", 0.1078, 0.3839, 0.4615]], "relaxed_in": "r²SCAN+rVV10", "starting_structure": "a calculated one from the Alexandria database"}, "ground_state": {"method": "r²SCAN+rVV10", "program": "dft", "energy_above_hull_meV_per_atom": 0, "band_gap_eV": 4.62, "magnetic_order": "none"}, "notes_on_the_results": {"notes": ["With 2% less and more volume (steps of 0.02 in ln V), and the shape and atoms relaxed, the pressure changes by +0.33 and −0.29 GPa, which is a bulk modulus of 15.5 GPa. Each 1% of volume changes a by 0.30%, b by 0.56% and c by 0.14%, and the angles too.", "The r²SCAN+rVV10 gap changes by −11 meV when squeezed and by +14 meV when stretched, so dE/d ln V is 0.61 eV and dE/dP is −39.4 meV per GPa.", "The least direct gap changes by −14 meV when squeezed and by +16 meV when stretched, so its dE/d ln V is 0.76 eV and its dE/dP is −49.2 meV per GPa.", "A slope of under 1 eV in the volume is within the method's error, so even its sign is unsure.", "The remaining notes are on the crystal's structure and ground state.", "Learned potentials relaxed some other structures of this formula and put them higher, and DFT didn't calculate them, so one may still be lower."]}, "run_times": {"this_property": ["r²SCAN+rVV10 relaxation in a fixed cell, 9 runs (6 atoms, 384 k-points): from 7 s (1 step) to 19 s (6 steps) on 16 vCPUs (AMD EPYC), summing to 1.8 min.", "r²SCAN+rVV10 single point with band energies, 3 runs (6 atoms, bands at 94 k-points): from 10 s (5×5×5 k-mesh) to 11 s (90 k-points) on 4 vCPUs (AMD EPYC), summing to 32 s.", "Together these used 31 vCPU-minutes."]}}